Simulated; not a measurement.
{"formula": "Ho4NiGa12", "space_group": "Im-3m", "property": "Bader charges", "method": {"name": "r²SCAN, with Bader's analysis of the density", "program": "our DFT code", "known_error": "In our tests on ten compounds of lanthanides with 4f in the core, our DFT code's charge on the lanthanide was 0.03 to 0.08 e higher than VASP's, and no other element's differed by more."}, "notes": ["A Bader charge is not an oxidation state: in a salt it's usually smaller, and in an alloy it also counts how the atoms share the space.", "Our own script averages the atoms' charges, and gives any maximum of the density on a bond between two like atoms of a non-metal or metalloid to those atoms.", "Electrons between the atoms, as in an electride, count as an atom's unless the density has a maximum there.", "The remaining notes are on the crystal's structure and ground state.", "Ho is calculated as trivalent, with its 4f electrons held in the core, so their moment and levels are left out. Its PAW file is pslibrary's, regenerated with an added f projector that was set by agreement with VASP."], "structure": {"cell": {"a": 8.475}, "sites": [["Ho", "8c", 0.25, 0.25, 0.25], ["Ni", "2a", 0, 0, 0], ["Ga", "12d", 0.25, 0, 0.5], ["Ga", "12e", 0.2878, 0, 0]], "relaxed_in": "r²SCAN", "starting_structure": "a calculated one from the Materials Project"}, "values": {"mean_charges_e": {"Ho": 1.42, "Ni": -0.48, "Ga": -0.43}, "mean_basin_volumes_Å3": {"Ho": 16.1, "Ni": 15.0, "Ga": 18.8}}, "ground_state": {"method": "r²SCAN", "program": "our DFT code", "energy_above_hull_meV_per_atom": 4, "magnetic_order_without_4f_moments": "none"}, "run_times": {"this_property": ["Our DFT code, r²SCAN single point with Bader charges (17 atoms, 7×7×7 k-mesh): 44 s on 4 vCPUs (AMD EPYC)."]}}